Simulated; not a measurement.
{"reaction": "SiH2(NHtBu)2 → SiH2(NH2)(NHtBu) + Me2C=CH2", "what": "Loss of an alkene from NHtBu in bis(tert-butylamino)silane (BTBAS), in the gas", "ligands": {"NHtBu": "tert-butylamido", "NH2": "amido"}, "about": "Each species is calculated as one uncharged molecule in vacuum, in its lowest form found, whatever its form in a real solid, liquid or vapour. Molecules are chosen to fill series, and some have never been made.", "method": {"program": "The DFT code, in Gaussian basis sets, with all electrons and scalar relativity (X2C).", "structures": "Shapes, conformers and spins were searched with the learned potential OrbMol-v2. The lowest few of each spin were then relaxed in PBE0-D3(BJ), which also gave the harmonic vibrations. That used x2c-TZVPPall on C and H, and the energies' basis on other atoms.", "energies": "Single points on those structures, each with a search for lower electronic states, in x2c-TZVPPall (quadruple zeta from K on) with added diffuse functions, and with no counterpoise correction. Open shells are unrestricted, and so is a singlet where that lowers it. Each species has the spin that is lowest in ωB97M-V, which is the main method. ωB97M(2) is a double hybrid.", "CCSD(T)": "On restricted Hartree–Fock orbitals, in x2c-TZVPPall, plus MP2's change on going to x2c-QZVPPall with added diffuse functions. Hf to Hg instead have cc-pwCVTZ-PP and cc-pwCVQZ-PP, with core potentials. The valence is correlated, with any shells just under it, and the rest is frozen. It isn't extrapolated to a complete basis.", "thermal_terms": "An ideal gas at 1 bar, of rigid rotors with PBE0-D3(BJ)'s unscaled harmonic vibrations. The entropy of modes under about 100 cm⁻¹ is damped by Grimme's formula. Only one conformer counts, so entropies and free energies of floppy molecules are rough. All the methods share these terms, and the spin–orbit shift.", "charges_and_bond_orders": "Intrinsic charges and spin populations come from the DFT code's own form of intrinsic atomic orbitals, and bond orders are Wiberg–Mayer indices in similar orbitals.", "spin_orbit_coupling": "Only degenerate radicals' first-order lowering is counted, from their PBE0 orbitals, or for a free atom from the DFT code's built-in PBE atom."}, "check_against_measurements": "This kind of step is unchecked, as the check had no such case. On 16 measured enthalpies of reductive elimination (of H2, CH4, SiH4 or a halogen, mostly from groups 13 and 14), ωB97M-V is off by a mean of 11 kJ/mol (3.7%), and passes the marks that were set beforehand.", "check_of_the_search": "Of 139 random reactions that were searched again, with 2.5 times the effort and other random starts, 0 of 263 species and 2 of 32 saddles came out over 4 kJ/mol lower. The largest fall in a barrier was 41 kJ/mol (13%). The reaction enthalpies moved by a mean of 0.1 kJ/mol (0.04%). That leaves out 1 whose repeat hadn't ended.", "products_less_reactants": {"enthalpy_at_298_K_kJ_per_mol": {"ωB97M-V": 64.3, "PBE0-D3(BJ)": 69.6, "r²SCAN-D4": 62.0, "ωB97M(2)": 65.8, "CCSD(T)": 62.5}, "agreement": "The 5 values agree on its sign. They span 8 kJ/mol, or 12% of ωB97M-V's.", "its_parts_kJ_per_mol": {"ωB97M-V electronic energy": 74.3, "spin–orbit shift": 0.0, "PBE0-D3(BJ) zero-point energy": -13.0, "heating to 298 K": 3.0}, "PBE0-D3(BJ)_entropy_at_298_K_J_per_mol_K": 194, "ωB97M-V_Gibbs_energy_at_1_bar_kJ_per_mol": {"298 K": 6, "500 K": -35, "700 K": -76}, "D3(BJ)_dispersion's_part_of_PBE0's_value_kJ_per_mol": 20.2}, "barrier": {"path": "One step, in the reactant's spin, in which a hydrogen moves from the alkyl group's second carbon to the ligand's donor atom, whose bond to that group breaks. No other mechanism was searched, and one may be faster.", "search": "It's the lowest found in 40 tries with the learned potential OrbMol-v2, refined in PBE0-D3(BJ). Only the potential's own saddle, which lies close by, was followed downhill to both sides.", "check_against_measurements": "This kind of step is unchecked, as the check had no such case. A check on 9 measured activation energies (of β-hydride elimination from alkyls of B, Al and Ga, and of the decay of SiH4, Si2H6 and GeH4) missed its marks, as only 5 gave a saddle in PBE0. With ωB97M-V added for such saddles, 9 of the same cases give one, and ωB97M-V is off by a mean of 10 kJ/mol (6.3%), and most on Si2H6, whose saddle lies under its products. Its changes between like molecules are 83% off, and too few are clear for a verdict.", "from_the_separate_reactants_to_the_saddle_without_tunnelling": {"enthalpy_at_298_K_kJ_per_mol": {"ωB97M-V": 300.0, "PBE0-D3(BJ)": 293.2, "r²SCAN-D4": 289.2, "ωB97M(2)": 303.5, "CCSD(T)": 303.1}, "agreement": "The 5 values agree on its sign. They span 14 kJ/mol, or 5% of ωB97M-V's.", "its_parts_kJ_per_mol": {"ωB97M-V electronic energy": 317.0, "spin–orbit shift": 0.0, "PBE0-D3(BJ) zero-point energy": -16.4, "heating to 298 K": -0.6}, "PBE0-D3(BJ)_entropy_at_298_K_J_per_mol_K": -4, "ωB97M-V_Gibbs_energy_at_1_bar_kJ_per_mol": {"298 K": 301, "500 K": 302, "700 K": 303}, "D3(BJ)_dispersion's_part_of_PBE0's_value_kJ_per_mol": -1.9}, "saddle_in_PBE0-D3(BJ)": {"imaginary_wavenumber_cm⁻¹": 898, "breaking": [{"bond": "C–H", "length_Å": 1.752, "order": 0.25}, {"bond": "N–C", "length_Å": 1.619, "order": 0.77}], "forming": [{"bond": "N–H", "length_Å": 1.119, "order": 0.6}], "moving_hydrogen's_intrinsic_charge_e": 0.31, "centre's_intrinsic_charge_e": 1.06, "atoms_Å": "Si 0.000 0.000 0.000; H 0.703 -1.206 -0.513; H -1.311 0.073 -0.700; C -1.353 -1.838 2.085; C -0.952 -0.475 2.634; C -0.218 -0.648 3.958; C -2.198 0.385 2.842; N -0.048 0.163 1.684; H -2.038 -2.342 2.767; H -1.869 -1.742 1.124; H -0.476 -2.473 1.947; H 0.103 0.321 4.347; H -0.865 -1.114 4.703; H 0.669 -1.270 3.824; H -2.877 -0.068 3.569; H -2.739 0.511 1.902; H -1.919 1.376 3.207; H 0.459 0.968 2.040; C -0.945 3.002 -0.216; C 0.567 2.917 -0.198; C 1.248 3.122 1.119; C 1.182 3.714 -1.331; N 1.023 1.390 -0.484; H -1.384 2.674 -1.162; H -1.382 2.416 0.595; H -1.227 4.043 -0.053; H 1.724 1.616 0.359; H 1.929 3.972 1.121; H 0.550 3.206 1.956; H 0.812 3.403 -2.313; H 2.270 3.627 -1.314; H 0.933 4.767 -1.195; H 1.474 1.272 -1.389"}}, "rates": {"method": "Transition-state theory for this one path, with no tunnelling or recrossing. It's capped where the step or its reverse would outrun the collisions of hard spheres 5 Å across. It's the forward rate alone, in the high-pressure limit, so a small molecule at a reactor's pressure can be far slower, and a surface far faster. The rates aren't checked against measurements, and an error of 10 kJ/mol changes one 8-fold at 300 °C. The methods share their entropies, whose error can be tenfold too, and isn't in the spread.", "200 °C": {"log10_of_the_rate_per_s": {"ωB97M-V": -20.3, "PBE0-D3(BJ)": -19.6, "r²SCAN-D4": -19.1, "ωB97M(2)": -20.7, "CCSD(T)": -20.7}, "spread_across_methods_in_powers_of_ten": 1.6, "in_ωB97M-V": {"set_by": "the saddle", "ΔH_kJ_per_mol": 300, "log10_of_the_prefactor_of_exp(−ΔH/RT)_per_s": 12.8}}, "300 °C": {"log10_of_the_rate_per_s": {"ωB97M-V": -14.5, "PBE0-D3(BJ)": -13.9, "r²SCAN-D4": -13.5, "ωB97M(2)": -14.8, "CCSD(T)": -14.8}, "spread_across_methods_in_powers_of_ten": 1.3, "in_ωB97M-V": {"set_by": "the saddle", "ΔH_kJ_per_mol": 300, "log10_of_the_prefactor_of_exp(−ΔH/RT)_per_s": 12.8}}, "400 °C": {"log10_of_the_rate_per_s": {"ωB97M-V": -10.3, "PBE0-D3(BJ)": -9.8, "r²SCAN-D4": -9.5, "ωB97M(2)": -10.6, "CCSD(T)": -10.6}, "spread_across_methods_in_powers_of_ten": 1.1, "in_ωB97M-V": {"set_by": "the saddle", "ΔH_kJ_per_mol": 300, "log10_of_the_prefactor_of_exp(−ΔH/RT)_per_s": 12.9}}}, "species": [{"species": "SiH2(NHtBu)2", "name": "bis(tert-butylamino)silane (BTBAS)", "formula": "C8H22N2Si", "spin": "singlet", "starts_relaxed": {"by the learned potential": 32, "by DFT, until clearly higher": 2}, "in_PBE0-D3(BJ)": {"bonds_to_the_centre": [{"ligand": "H", "count": 2, "distances_Å": {"Si–H": 1.486}, "bond_order": 0.91, "relaxed_force_constant_N_per_m": 277, "ligand's_intrinsic_charge_e": -0.16}, {"ligand": "NHtBu", "count": 2, "distances_Å": {"Si–N": 1.719}, "bond_order": 0.87, "relaxed_force_constant_N_per_m": 406, "ligand's_intrinsic_charge_e": -0.35}], "angles_degrees": {"H–Si–H": [111], "H–Si–N": [102, 112, 113], "N–Si–N": [118]}, "centre's_charge_e": {"intrinsic": 1.02, "Bader": 2.96}, "dipole_moment_D": 1.22, "highest_filled_level_eV": -6.43, "orbital_gap_eV": 6.19, "zero_point_energy_kJ_per_mol": 774.4, "entropy_at_298_K_J_per_mol_K": 502, "strongest_harmonic_infrared_bands_[cm⁻¹,km/mol]": [[927, 238], [938, 153], [1271, 189], [2184, 141], [3126, 131]], "atoms_Å": "Si 0.000 0.000 0.000; H 0.107 -1.473 -0.159; H -1.051 0.551 -0.901; C -0.699 2.568 1.665; C -0.980 1.265 2.402; C -2.491 1.071 2.527; C -0.355 1.324 3.794; N -0.390 0.149 1.667; H -1.132 3.407 2.212; H 0.373 2.738 1.564; H -1.143 2.560 0.667; H -2.715 0.136 3.046; H -2.953 1.887 3.088; H -2.950 1.026 1.538; H -0.786 2.135 4.385; H 0.722 1.480 3.722; H -0.527 0.388 4.332; H -0.504 -0.728 2.154; C 3.082 1.693 1.004; C 2.790 0.685 -0.109; C 3.035 -0.725 0.413; C 3.710 0.954 -1.295; N 1.407 0.799 -0.563; H 2.889 2.712 0.659; H 2.442 1.496 1.866; H 4.124 1.637 1.327; H 2.395 -0.942 1.272; H 2.834 -1.466 -0.361; H 4.072 -0.831 0.736; H 3.537 1.956 -1.696; H 3.524 0.232 -2.092; H 4.759 0.889 -1.001; H 1.250 1.619 -1.127"}}, {"species": "SiH2(NH2)(NHtBu)", "name": "amino(tert-butylamino)silane", "formula": "C4H14N2Si", "spin": "singlet", "starts_relaxed": {"by the learned potential": 32, "by DFT, until clearly higher": 3}, "in_PBE0-D3(BJ)": {"bonds_to_the_centre": [{"ligand": "H", "count": 2, "distances_Å": {"Si–H": 1.487}, "bond_order": 0.89, "relaxed_force_constant_N_per_m": 275, "ligand's_intrinsic_charge_e": -0.17}, {"ligand": "NH2", "count": 1, "distances_Å": {"Si–N": 1.721}, "bond_order": 0.86, "relaxed_force_constant_N_per_m": 377, "ligand's_intrinsic_charge_e": -0.38}, {"ligand": "NHtBu", "count": 1, "distances_Å": {"Si–N": 1.708}, "bond_order": 0.92, "relaxed_force_constant_N_per_m": 442, "ligand's_intrinsic_charge_e": -0.34}], "angles_degrees": {"H–Si–H": [109], "H–Si–N": [102, 103, 114, 115], "N–Si–N": [113]}, "centre's_charge_e": {"intrinsic": 1.06, "Bader": 2.96}, "dipole_moment_D": 1.07, "highest_filled_level_eV": -6.68, "orbital_gap_eV": 6.43, "zero_point_energy_kJ_per_mol": 478.1, "entropy_at_298_K_J_per_mol_K": 407, "strongest_harmonic_infrared_bands_[cm⁻¹,km/mol]": [[391, 113], [958, 205], [962, 112], [2179, 185], [2202, 126]], "atoms_Å": "Si 0.000 0.000 0.000; H -1.135 0.861 0.428; H 1.259 0.496 0.626; N -0.059 0.112 -1.717; H -0.455 0.931 -2.147; H 0.665 -0.287 -2.291; C -1.163 -3.553 1.525; C -1.064 -2.653 0.299; C -0.641 -3.481 -0.915; C -2.419 -2.011 0.029; N -0.081 -1.608 0.571; H -0.194 -4.010 1.748; H -1.880 -4.359 1.361; H -1.478 -2.978 2.397; H 0.340 -3.932 -0.746; H -1.355 -4.283 -1.116; H -0.577 -2.844 -1.798; H -2.745 -1.420 0.886; H -3.168 -2.780 -0.167; H -2.374 -1.358 -0.846; H 0.737 -1.949 1.050"}}, {"species": "Me2C=CH2", "name": "isobutene", "formula": "C4H8", "smiles": "C=C(C)C", "spin": "singlet"}], "run_times": ["search over shapes, conformers and spins, with the learned potential OrbMol-v2, 3 runs (12 to 33 atoms): 18 to 97 s each on 4 vCPUs (AMD EPYC, Intel Xeon).", "PBE0-D3(BJ) relaxations and vibrations, in the DFT code (33 atoms): 94 s on 16 vCPUs (AMD EPYC).", "single points in four functionals, with PBE0's charges and bond orders, in the DFT code, 2 runs (33 atoms): 84 to 105 s each on 16 vCPUs (AMD EPYC).", "PBE0-D3(BJ) relaxations and vibrations, in the DFT code (21 atoms): 111 s on 8 vCPUs (AMD EPYC).", "single points in four functionals, with PBE0's charges and bond orders, in the DFT code (21 atoms): 66 s on 8 vCPUs (AMD EPYC).", "PBE0-D3(BJ) relaxations and vibrations, in the DFT code (12 atoms): 16 s on 4 vCPUs (AMD EPYC).", "single points in four functionals, with PBE0's charges and bond orders, in the DFT code (12 atoms): 53 s on 4 vCPUs (AMD EPYC).", "CCSD(T) in a triple-zeta basis, and MP2 in a quadruple-zeta one, in the DFT code (33 atoms): 48 s on one H200.", "CCSD(T) in a triple-zeta basis, and MP2 in a quadruple-zeta one, in the DFT code (21 atoms): 179 s on 16 vCPUs (AMD EPYC).", "CCSD(T) in a triple-zeta basis, and MP2 in a quadruple-zeta one, in the DFT code (12 atoms): 16 s on 8 vCPUs (AMD EPYC).", "search for the saddle point, with the learned potential OrbMol-v2 (33 atoms): 769 s on 4 vCPUs (AMD EPYC).", "PBE0-D3(BJ) saddle search and vibrations, in the DFT code (33 atoms): 75 s on 16 vCPUs (AMD EPYC).", "CCSD(T) in a triple-zeta basis, and MP2 in a quadruple-zeta one, in the DFT code (33 atoms): 51 s on one H100."]}